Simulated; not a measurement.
{"formula": "Cu2AsO4", "space_group": "P-1", "property": "magnetic ground state among collinear orders", "method": {"name": "r²SCAN", "program": "dft", "known_error": "On insulators without a U in our tests, it told rightly whether a magnet has a net moment or is an antiferromagnet in 124 of 135, missed measured ordered moments by 0.4 μB on average, and gave an order to 9 of 22 that really have none. Its competing phases and elements may have used any of our builds. Put on one zero, their energies agreed within 0.13 meV per atom in nine of ten, but about one magnetic run in fifty ended in another state."}, "notes": ["The moments are spins alone, and a site's is that within a sphere whose radius is about 0.4 of its atom's shortest bond.", "A label such as Cu1 counts that element's sites, in the structure's order.", "r²SCAN binds monovalent Cu in oxides too weakly against divalent Cu and the metal, by about 0.1 eV for each Cu atom in our test against measurement. So it makes Cu₂O unstable against CuO and Cu, though the real one is stable."], "caution": "Some of these results are doubtful; see the notes after them.", "values": {"magnetic_order": "antiferromagnetic", "kind_of_order_is_decided_in_this_method": true, "net_moment_μB_per_formula_unit": 0.0, "site_moments_μB": {"Cu1": [0.56, -0.56], "Cu2": [0.66, -0.66], "Cu3": [0.18, -0.18], "O3": [0.05, -0.05], "O5": [0.03, -0.03], "O7": [0.07, -0.07], "O8": [0.06, -0.06]}, "list_of_orders": [{"order": "the ground state's order (spins opposed in all of the Cu2–Cu2 pairs at 3.00 Å, all of the Cu1–Cu2 pairs at 3.18 Å, all at 3.96 Å and none of the Cu2–Cu2 pairs at 4.90 Å)", "energy_meV_per_magnetic_atom": -5.2}, {"order": "spins opposed in none of the Cu2–Cu2 pairs at 3.00 Å, all of the Cu1–Cu2 pairs at 3.18 Å, all at 3.96 Å and none of the Cu2–Cu2 pairs at 4.90 Å", "energy_meV_per_magnetic_atom": -3.6}, {"order": "parallel spins", "energy_meV_per_magnetic_atom": 0}]}, "structure": {"cell": {"a": 6.147, "b": 6.352, "c": 9.579, "alpha": 75.11, "beta": 84.92, "gamma": 78.57}, "sites": [["Cu", "2i", 0.0228, 0.1209, 0.2293], ["Cu", "2i", 0.1903, 0.338, 0.4568], ["Cu", "2i", 0.447, 0.6087, 0.8691], ["Cu", "2i", 0.444, 0.1731, 0.8498], ["As", "2i", 0.1156, 0.7008, 0.1184], ["As", "2i", 0.2916, 0.8035, 0.5002], ["O", "2i", 0.1228, 0.6446, 0.4625], ["O", "2i", 0.1439, 0.2481, 0.8183], ["O", "2i", 0.1484, 0.7034, 0.9387], ["O", "2i", 0.1852, 0.0669, 0.4043], ["O", "2i", 0.2446, 0.907, 0.1427], ["O", "2i", 0.2571, 0.45, 0.2067], ["O", "2i", 0.272, 0.7925, 0.6784], ["O", "2i", 0.4528, 0.2637, 0.5676]], "relaxed_in": "r²SCAN", "starting_structure": "a guess, made by putting other elements into another crystal's structure, and relaxing or resizing it with learned potentials"}, "ground_state": {"method": "r²SCAN", "program": "dft", "energy_above_hull_meV_per_atom": 36}, "notes_on_the_results": {"notes": ["By their coarse meshes of k-points, the list's energies can be several meV off.", "Spins are opposed in all of the Cu2–Cu2 pairs at 3.00 Å and in all of the Cu1–Cu2 pairs at 3.20 Å.", "This is the lowest state found from 18 collinear starts. The list's distances and energies, per magnetic atom, are from rougher runs with fewer k-points, on the structure relaxed from parallel spins. With the two compared states relaxed and with the full k-points, this state lies 7.1 meV per magnetic atom below parallel spins. The list leaves out further states, from +1.5 up. The atoms that count as magnetic here are half of the Cu.", "Without a U, the gap in r²SCAN of a compound with moments on an open d shell can be several times too narrow."]}}